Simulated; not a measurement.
{"formula": "Cs3Na2LaF9", "space_group": "P-3m1", "property": "orbital make-up of the electronic states", "method": {"name": "r²SCAN, with Löwdin's projections of the states", "program": "our DFT code", "known_error": "In our tests on 61 crystals, our DFT code and VASP agreed within 0.05 eV on a centre and 1 point on a share nine times in ten, but another choice of orbitals often changes a share by 10 to 60% of itself, and typically moves a centre by 0.1 eV, or by 0.3 for an early metal's d and 0.7 for a metal's p."}, "notes": ["Our DFT code projects the states on free atoms' orbitals, made orthogonal by Löwdin's method, and our own script averages over energy, so counts and shares are approximate.", "A shell's centre is the mean energy of the middle 80% of its filled states, over all its element's atoms, and its marks are the means around their 10% and 90% points. Its count includes its share of the bonds, so a formally empty shell has one too.", "What a shell has below the lowest energy that is counted, as in the 2s bands of N, O and F, is left out, so its count can be short.", "Energies are from the Fermi level, and states are counted down to −12 eV, or −17 for Cs 5p. A shell may have gaps between its marks, so its centre is a mean and needn't be a level. Weight in a distant band can pull a mark far out, and the centre too.", "Densities of states are of both spins, and are converged to about 5%, except beside narrow peaks and in dips. Those at the Fermi level are averaged over about 0.1 eV, so beside a steep edge they take in its tail.", "The empty d shell of Cs isn't projected on, though those of Ca, Sr and Ba are. So the other atoms' figures take in part of that weight, and can read up to about a fifth higher than they would beside one of those three.", "The rest of the states lies in shells that aren't named, such as most elements' outer s, or in no orbital, as between the atoms. Most metals' empty p shells aren't projected on, so their neighbours' counts and shares take in part of that weight.", "The d shell of La is wide enough to take in part of the neighbours' states, so its weight in the filled states and at the Fermi level can be too high.", "The f shell of La is empty in the free atom, so its count is mixed in from other states, and its weight in the filled states and at the Fermi level depends much on the projection.", "These states are calculated without spin–orbit coupling, which would split Cs 5p.", "The remaining notes are on the crystal's structure and ground state.", "r²SCAN can give a metal moments that are too large, or that the real one lacks, and can choose the wrong order."], "caution": "The crystal's structure or ground state is in some doubt; see the notes after the results.", "structure": {"cell": {"a": 6.43, "c": 8.1}, "sites": [["Cs", "1a", 0, 0, 0], ["Cs", "2d", "1/3", "2/3", 0.3084], ["Na", "2d", "1/3", "2/3", 0.8271], ["La", "1b", 0, 0, 0.5], ["F", "3e", 0.5, 0, 0], ["F", "6i", 0.1665, 0.8335, 0.6707]], "relaxed_in": "r²SCAN", "starting_structure": "a calculated one from the Alexandria database"}, "values": {"filled_shells": {"Cs 5p": {"electrons_per_atom": 5.9, "centre_eV": -4.59, "lower_mark_eV": -4.8, "upper_mark_eV": -3.7}, "La 5d": {"electrons_per_atom": 1.0, "centre_eV": -1.52, "lower_mark_eV": -3.8, "upper_mark_eV": -0.9}, "La 4f": {"electrons_per_atom": 0.2, "centre_eV": -0.66, "lower_mark_eV": -1.3, "upper_mark_eV": -0.3}, "F 2p": {"electrons_per_atom": 5.7, "centre_eV": -0.83, "lower_mark_eV": -1.7, "upper_mark_eV": -0.3}}, "states_at_the_fermi_level_per_eV_per_atom": 0.47, "mean_states_per_eV_per_atom_in_ranges_from_the_fermi_level": {"−1.5 to 0 eV": 2.07, "−0.3 to 0 eV": null, "0 to 0.3 eV": 0.22, "0 to 1.5 eV": 0.044}, "shares_at_the_fermi_level_percent": {"F 2p": 97, "the rest": 3}, "states_at_the_fermi_level_per_eV_per_atom_of_its_element": {"La 5d": 0.002, "La 4f": 0.009, "F 2p": 0.75}}, "ground_state": {"method": "r²SCAN", "program": "our DFT code", "energy_above_hull_meV_per_atom": 55, "magnetic_order": "ferromagnetic", "kind_of_order_is_decided_in_this_method": false}, "notes_on_the_results": {"notes": ["No value is given for the mean density of states from −0.3 to 0 eV, since the k-mesh may be too coarse for it.", "Within 1.5 eV of the Fermi level the density of states, per eV and atom and averaged over about 0.1 eV, is highest (3.45) at −0.60 eV. It stays above half of that from −1.13 to −0.23 eV. Within 1.5 eV of the Fermi level it is lowest (0.000) at the upper end of that range.", "The remaining notes are on the crystal's structure and ground state.", "The magnetic order is undecided, since the lowest states are too close to rank with confidence.", "A distortion to a lower symmetry strains the crystal by up to 1.3% and shifts atoms by up to 0.03 Å, which is averaged out in the structure that is given.", "The ground state's Fermi level lies about 0.2 eV below a gap of about 7.3 eV, with 1 hole between them for every 15 atoms. The crystal's carriers and moments are those of holes in its anions' p bands. A functional without exact exchange spreads such holes too far, and so can a hybrid on the same symmetric structure. A real crystal would probably trap them, on single anions or in bonds between two, and not be a magnetic metal."]}, "run_times": {"this_property": ["Our DFT code, r²SCAN single point with density of states (30 atoms, 7×7×7 k-mesh, 12×12×12 k-mesh for the density of states, spin-polarised): 33 min on 32 vCPUs (Intel Xeon)."]}}